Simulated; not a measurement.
{"formula": "CuInTe2", "space_group": "I-42d", "property": "point defect", "of": {"defect": "In on Cu's site"}, "method": {"name": "DD-RSH-CAM supercell at one k-point, with the atoms held where r²SCAN+rVV10 left them after a search in PBEsol, and corrected for its size", "program": "VASP 6.6.1, with our DFT code for the band gap and the permittivities, our DFT code for the step to the valence-band top, and pydefect 0.10.1 for the correction", "known_error": "This sort of defect wasn't checked systematically, but donors' levels deeper than 0.1 eV were 0.4 eV from measured ones on average, and anion vacancies' 0.2 eV. Any check of this hybrid's levels against measurement, here or in the notes, used r²SCAN's step from the supercell's highest filled level to the valence-band top. None was repeated with the hybrid's own step, which is used here. That step is calculated in our DFT code, and is taken to be the same in VASP."}, "notes": ["Those differ slightly, which adds to the error of any difference between the runs, and can by itself fail a check.", "Charges from +2 to 0 were calculated, in a supercell of 48 atoms whose images lie 11.6 Å apart. There, at one mean-value k-point, away from Γ, VASP relaxed eight defect structures with PBEsol, and then, with r²SCAN+rVV10, the best at each charge that the defect held. A relaxation stops, often at its first step in the second functional, once it is predicted to gain under 4 meV more in the first or 8 meV in the second, and that gain is counted. One that runs out of steps may have up to 50 meV left. The size correction (after Kumagai and Oba) uses a static permittivity of 12.0 to 12.4 by axis, from our DFT code's perturbation theory with r²SCAN. That functional gives this crystal a direct gap of only 0.48 eV, so the permittivity is a rough one, from a coarse k-mesh that avoids the points of high symmetry.", "Only the nearest neighbours are listed, so longer bonds may be left out.", "The remaining notes are on the crystal's structure and ground state.", "The ground state's two gaps alone don't show whether spin–orbit coupling has inverted the bands.", "r²SCAN+rVV10 puts Cu's and Ag's filled d levels too high, so such a compound's gap is typically 0.6 to 1.1 eV too narrow, and can close.", "With spin–orbit coupling a gap in r²SCAN+rVV10 is usually too narrow, unless the bands are inverted, so it needn't be nearer the real one than the gap without."], "caution": "Some of these results are doubtful; see the notes after them.", "structure": {"cell": {"a": 6.197, "c": 12.416}, "sites": [["Cu", "4a", 0, 0, 0], ["In", "4b", 0, 0, 0.5], ["Te", "8d", 0.2157, 0.25, 0.125]], "relaxed_in": "r²SCAN+rVV10", "starting_structure": "a measured one from the Crystallography Open Database"}, "values": {"host_band_gap_eV": 1.34, "stable_charges": [2, 0], "further_charges_may_be_stable": true, "transition_levels": [{"charges": "+2/0", "above_valence_band_eV": 0.96, "below_conduction_band_eV": 0.38}]}, "ground_state": {"method": "r²SCAN+rVV10", "program": "our DFT code", "energy_above_hull_meV_per_atom": 0, "magnetic_order": "none"}, "notes_on_the_results": {"notes": ["VASP then ran DD-RSH-CAM on three of the defect's structures and on the perfect cell, with the atoms held. Those are the states that were stable in r²SCAN or might become so, and the hybrid hasn't tested any other charge. The valence-band top is the perfect cell's highest level, moved by DD-RSH-CAM's own step from its k-point to the true top, and the gap of 1.3 eV is DD-RSH-CAM's by our DFT code. These values leave out spin–orbit coupling, which narrows the ground state's gap by 0.18 eV. The step from the perfect cell's highest filled level to the valence-band top is 0.40 eV, by two DD-RSH-CAM runs in our DFT code on r²SCAN+rVV10's structures: the perfect supercell at its one k-point, and the crystal's own cell on a k-mesh. Having only one k-point shifts that level, usually downwards through the exact exchange, and counting the step from it cancels that error. DD-RSH-CAM's share of exact exchange falls from 100% at short range to 8% at long range, which is the inverse of the crystal's electronic permittivity, and is half way between at 0.4 Å. In our tests DD-RSH-CAM gives Cu₂O its measured gap, but makes those of CuCl, CuBr and CuI 0.5 to 0.8 eV too wide.", "As the Fermi level rises through the gap, the defect's charge goes from +2 to 0. (+2/0) lies 0.96 eV above the valence-band top and 0.38 eV below the conduction-band bottom. It takes more than one electron at once (negative U), and there the charge +1 lies 0.19 eV higher. No negative state was found to be stable in the gap.", "Counting from the valence-band top, the study from r²SCAN+rVV10's energies, in HSE06's gap of 1.0 eV, has (+2/0) at 0.77 eV. That puts (+2/0) 0.25 eV below HSE06's conduction-band bottom.", "At a charge of +2, it has 4 Te at 2.78 Å, where Cu had 4 Te at 2.57 Å. At a charge of 0, it has 3 Te at 2.90 to 3.02 Å, 2 In at 3.06 to 3.26 Å and 1 Cu at 3.19 Å, where Cu had 4 Te at 2.57 Å, and lies 1.8 Å off the site.", "No run was made at a negative charge, since the search stops where PBEsol shows no level of the defect's own for more electrons, so such a state isn't ruled out."]}, "run_times": {"this_property": ["Our DFT code, r²SCAN DFPT permittivity and Born charges with their ground state (8 atoms, 144 k-points, further k-points of its own for the field's response): 92 s on 16 vCPUs (AMD EPYC).", "Our DFT code, RPA@r²SCAN dielectric matrix at one q-point with its ground state (8 atoms, 4 k-points, 995 empty bands, 150 eV screening cutoff): 25 s on 16 vCPUs (AMD EPYC).", "Our DFT code, DD-RSH-CAM single point (8 atoms, 75 k-points): 66 s on 16 vCPUs (AMD EPYC).", "Our DFT code, DD-RSH-CAM's screened stand-in single point with band energies (8 atoms, 75 k-points, bands at 1 k-point): 84 s on 16 vCPUs (AMD EPYC).", "Our DFT code, r²SCAN single point, 2 runs (8 atoms): 7 s (36 k-points) and 10 s (144 k-points) on 4 vCPUs (AMD EPYC).", "Our DFT code, r²SCAN single point with band energies, 3 runs (8 atoms): from 9 s (75 k-points, bands at 4 k-points) to 18 s (5×5×5 k-mesh, bands at 61 k-points) on 4 vCPUs (AMD EPYC), summing to 38 s.", "Our DFT code, HSE06 single point with band energies (8 atoms, 75 k-points, bands at 1 k-point): 62 s on 16 vCPUs (AMD EPYC).", "Our DFT code, r²SCAN DFPT permittivity and Born charges with their ground state (8 atoms, 32 k-points): 6.4 min on 4 vCPUs (AMD EPYC).", "Our DFT code, r²SCAN DFPT Γ-point phonons with their ground state (8 atoms, 32 k-points): 18 min on 4 vCPUs (AMD EPYC).", "pydefect, finite-size charge corrections, 8 runs: 2 to 3 s each on 4 vCPUs (AMD EPYC), summing to 17 s.", "Our DFT code, DD-RSH-CAM single point of the perfect supercell for the step to the valence-band top (48 atoms, 1 k-point): 48 s on 16 vCPUs (Intel Xeon).", "Our DFT code, DD-RSH-CAM single point with band edges for the step to the valence-band top (8 atoms, 100 k-points): 56 s on 16 vCPUs (Intel Xeon).", "Its runs, timed or not, include those on the perfect crystal, and the semilocal search for the defect's structures."]}}